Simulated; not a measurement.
{"formula": "Mg30NiAlO32", "space_group": "P4/mmm", "property": "Bader charges", "method": {"name": "r²SCAN+U (U = 2.4 eV on Ni), with Bader's analysis of the density", "program": "our DFT code", "known_error": "In our tests on over 100 crystals, our DFT code's and VASP's mean charges of an element differed by 0.01 e in the median, and by about 0.3 e at most, in perchlorates, where our DFT code's match a calculation with all the electrons."}, "notes": ["Sites are numbered by element in the order of the structure's list, and are given only where an element's atoms differ by 0.05 e or more.", "A Bader charge is not an oxidation state: in a salt it's usually smaller, and in an alloy it also counts how the atoms share the space.", "Our own script averages the atoms' charges, and gives any maximum of the density on a bond between two like atoms of a non-metal or metalloid to those atoms.", "The remaining notes are on the crystal's structure and ground state.", "In our tests on oxides, the gap in r²SCAN with a U missed measured ones by 0.5 eV on average, and was about as often too wide as too narrow.", "r²SCAN+U can choose the wrong magnetic order, or give one to a crystal that really has none."], "caution": "The crystal's structure or ground state is in some doubt; see the notes after the results.", "values": {"mean_charges_e": {"Mg": 1.74, "Ni": 0.64, "Al": 2.57, "O": -1.74}, "charges_of_unlike_sites_e": {"O1": -1.74, "O2": -1.73, "O3": -1.74, "O4": -1.74, "O5": -1.74, "O6": -1.68, "O7": -1.75, "O8": -1.74}, "mean_basin_volumes_Å3": {"Mg": 4.5, "Ni": 10.9, "Al": 3.2, "O": 13.9}}, "structure": {"cell": {"a": 8.374, "c": 8.466}, "sites": [["Mg", "1a", 0, 0, 0], ["Mg", "1b", 0, 0, 0.5], ["Mg", "2e", 0, 0.5, 0.5], ["Mg", "2f", 0, 0.5, 0], ["Mg", "4j", 0.252, 0.252, 0], ["Mg", "4k", 0.2499, 0.2499, 0.5], ["Mg", "8s", 0.2505, 0, 0.249], ["Mg", "8t", 0.2528, 0.5, 0.2472], ["Ni", "1c", 0.5, 0.5, 0], ["Al", "1d", 0.5, 0.5, 0.5], ["O", "2g", 0, 0, 0.251], ["O", "2h", 0.5, 0.5, 0.2852], ["O", "4i", 0, 0.5, 0.2528], ["O", "4l", 0.2496, 0, 0], ["O", "4m", 0.2513, 0, 0.5], ["O", "4n", 0.2443, 0.5, 0], ["O", "4o", 0.2591, 0.5, 0.5], ["O", "8r", 0.2506, 0.2506, 0.2503]], "relaxed_in": "r²SCAN+U (U = 2.4 eV on Ni)", "starting_structure": "a calculated one from the Materials Project"}, "ground_state": {"method": "r²SCAN+U", "program": "our DFT code", "energy_above_hull_meV_per_atom": 33, "magnetic_order": "ferromagnetic", "kind_of_order_is_decided_in_this_method": false}, "notes_on_the_results": {"notes": ["The remaining notes are on the crystal's structure and ground state.", "The lowest calculated mixture of competing phases rests on the fitted energy of Ni, with which that metal's compounds are usually off by 0.1 eV for each of its atoms, and seldom by over 0.3. Alloys and other metal-rich compounds of Ni are left out in r²SCAN+U, and one of them might lower the mixture.", "The magnetic order is undecided, since the lowest states are too close to rank with confidence. The spins lie 8.4 Å or more apart and hardly couple, so they would be paramagnetic at all but the lowest temperatures."]}, "run_times": {"this_property": ["Our DFT code, r²SCAN+U single point with Bader charges (64 atoms, 128 k-points, spin-polarised): 69 s on 16 vCPUs (AMD EPYC)."]}}